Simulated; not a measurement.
{"formula": "RhIr3Ga4", "space_group": "P4/mmm", "property": "plasma frequency and Fermi velocity", "method": {"name": "r²SCAN", "program": "The DFT code and BoltzTraP2 26.3.1", "known_error": "In our tests on 28 metals, its plasma frequencies missed the measured ones by 13% in the median and were mostly too high, most of all in the magnets Fe and FeSn, at 1.7 and 2.6 times the measured."}, "notes": ["BoltzTraP2 interpolated the bands from 1088 irreducible k-points. The sums over the Fermi surface are at 300 K, without spin–orbit coupling. The plasma frequency is Drude's, unscreened. All electrons are taken to have one mean free path λ, which isn't calculated. Correlations that make electrons heavier are left out."], "structure": {"cell": {"a": 4.279, "c": 6.02}, "sites": [["Rh", "1a", 0, 0, 0], ["Ir", "1b", 0, 0, 0.5], ["Ir", "1c", 0.5, 0.5, 0], ["Ir", "1d", 0.5, 0.5, 0.5], ["Ga", "4i", 0, 0.5, 0.2476]], "relaxed_in": "r²SCAN", "starting_structure": "a calculated one from the Alexandria database"}, "values": {"plasma_frequency_eV": 4.99, "rms_fermi_velocity_1e5_m_per_s": 6.35, "resistivity_times_mean_free_path_1e-16_ohm_m2": 16.1, "lowest_plasma_frequency_eV": 4.88, "highest_plasma_frequency_eV": 5.04, "resistivity_times_mean_free_path_along_best_axis_1e-16_ohm_m2": 15.3, "resistivity_times_mean_free_path_along_worst_axis_1e-16_ohm_m2": 17.9}, "ground_state": {"method": "r²SCAN", "program": "dft", "energy_above_hull_meV_per_atom": 5, "magnetic_order": "none"}, "notes_on_the_results": {"notes": ["The plasma frequency is 5.04 eV in the ab plane and 4.88 along c, with a root mean square of 4.99. On their own k-mesh, these sums have 0.33 states per eV and atom at the Fermi level.", "The resistivity times λ is 15.3 × 10⁻¹⁶ Ω m² in the ab plane and 17.9 along c, with a harmonic mean of 16.1."]}, "run_times": {"this_property": ["r²SCAN single point with band energies, 2 runs (8 atoms, 392 k-points): 13 s (bands at 75 k-points) and 15 s (bands at 180 k-points) on 4 vCPUs (AMD EPYC).", "r²SCAN single point with band energies, 5 runs (8 atoms, 392 k-points): from 9 s (bands at 432 k-points) to 17 s (bands at 1,088 k-points) on 16 vCPUs (AMD EPYC), summing to 60 s.", "BoltzTraP2, band interpolation and Boltzmann transport, 4 runs (8 atoms, 8 bands): from 11 s (432 irreducible k-points) to 20 s (1,088 irreducible k-points) on 4 vCPUs (AMD EPYC), summing to 61 s.", "Together these used 22 vCPU-minutes."]}}